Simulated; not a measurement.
{"formula": "LaSn5", "space_group": "Immm", "property": "Mössbauer parameters", "of": {"nucleus": "119Sn"}, "method": {"name": "r²SCAN", "program": "dft", "known_error": "In our tests its isomer shifts missed 27 measured ones by 0.12 mm/s on average, and its splittings were typically a quarter off, and too large for tin(II)."}, "notes": ["The parameters are for atoms at rest. Velocities are for the γ ray of 23.87 keV. The splitting has the sign of eQVzz, for the excited level's tabulated quadrupole moment Q of −132 mb (Stone, IAEA, INDC(NDS)-0833, 2021). A site's number counts its element's sites in the structure's order.", "The isomer shift is against CaSnO₃ or SnO₂, from the density at the nucleus by a straight line that is fitted to the measured shifts of 27 sites. How well it ranks similar crystals hasn't been tested.", "Spin–orbit coupling is left out, which can move the gradients at and beside Sn. In our tests it moved some heavy elements' by next to nothing, and Bi's in Bi₂Se₃ by over half.", "The remaining notes are on the crystal's structure and ground state.", "r²SCAN puts grey tin, the reference for Sn, about 0.1 eV per atom too far below white tin, the metal (against the real difference in Mehl et al., arXiv:2010.07168). So a metal's formation energy can be about 0.1 eV too high for each Sn atom, as our fit to measured intermetallics also finds, with a wide scatter. That changes its energy above the hull only where elemental Sn is a competing phase."], "structure": {"cell": {"a": 4.495, "b": 6.883, "c": 11.014}, "sites": [["La", "2a", 0, 0, 0], ["Sn", "2d", 0.5, 0, 0.5], ["Sn", "8l", 0, 0.2149, 0.3358]], "relaxed_in": "r²SCAN", "starting_structure": "a calculated one, made by putting other elements into a structure from the Materials Project or the Crystallography Open Database and relaxing it with the learned potential PET-OMat"}, "values": {"sites": {"Sn1": {"isomer_shift_mm_per_s": 2.68, "quadrupole_splitting_mm_per_s": 1.99, "Vzz_1e21_V_per_m2": -23.9, "asymmetry": 0.2, "Vzz_axis": "along b (towards a neighbouring La)"}, "Sn2": {"isomer_shift_mm_per_s": 2.32, "quadrupole_splitting_mm_per_s": -0.88, "Vzz_1e21_V_per_m2": 9.72, "asymmetry": 0.78, "Vzz_axis": "at 62° to its shortest bond (to Sn)"}}, "mean_isomer_shift_mm_per_s": 2.39}, "ground_state": {"method": "r²SCAN", "program": "dft", "energy_above_hull_meV_per_atom": 36, "magnetic_order": "none"}, "notes_on_the_results": {"notes": ["By Löwdin's projections, Sn1's valence shell holds 1.59 s and 2.36 p electrons, of which the p orbital along the axis of Vzz holds 0.97 electrons, and the two across it 0.70 each on average; Sn2's valence shell holds 1.48 s and 2.58 p electrons, of which the p orbital along the axis of Vzz holds 0.78 electrons, and the two across it 0.90 each on average. These counts move charge from anions to cations, so they compare only between sites with like neighbours, and to about 0.03 electron. In our tests such counts followed large changes of a gradient, but not always those of about 10%. In a few test crystals an s electron was worth about +3.6 mm/s of shift, and a p electron −0.4."]}, "run_times": {"this_property": ["r²SCAN single point with electric field gradients (6 atoms, 2,304 k-points): 15 s on 16 vCPUs (AMD EPYC).", "r²SCAN single point with electric field gradients (6 atoms, 1,080 k-points): 24 s on 4 vCPUs (AMD EPYC).", "r²SCAN single point (6 atoms, 576 k-points): 23 s on 4 vCPUs (AMD EPYC).", "Together these used 7.1 vCPU-minutes."]}}